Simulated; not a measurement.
{"formula": "RbTlO", "space_group": "C2/m", "property": "relaxed structure and formation energy", "method": {"name": "r²SCAN+rVV10", "program": "our DFT code"}, "notes": ["A learned potential took the relaxation's first steps, and DFT finished it. No distortion of lower symmetry was looked for, except any that an order of spins or orbitals brings, so the crystal may be unstable against one.", "The values with spin–orbit coupling rest on a further run, with no atom moved. All the others leave it out. In our tests on six compounds, our DFT code and VASP differed by 0.01 eV per atom on average in the coupling's effect on the formation energy.", "The hull is built from a list of measured and predicted phases of these elements, in the same method. Most of those were relaxed by a learned potential and then loosely by DFT, which in a few left the potential's cell as it was.", "Without spin–orbit coupling, which lowers free atoms of Tl, Pb, Bi and Po, the cohesive energy is too high.", "The formation energy is relative to bcc Rb, hcp Tl and O₂ molecules.", "The relaxed crystal is itself among the listed phases, one from the Materials Project.", "The gap in r²SCAN+rVV10 is typically 20 to 30% too narrow, by our tests."], "values": {"formation_energy_eV_per_atom": -1.112, "energy_above_hull_meV_per_atom": 0, "cohesive_energy_eV_per_atom": 3.12, "band_gap_eV": 1.54, "gap_is_direct": false, "least_direct_gap_eV": 2.03, "density_g_per_cm3": 6.82, "volume_Å3_per_atom": 24.81, "magnetic_order": "none", "formation_energy_with_spin_orbit_eV_per_atom": -1.089, "band_gap_with_spin_orbit_eV": 1.53, "least_direct_gap_with_spin_orbit_eV": 2.03, "dimensions_of_bonding": 3, "is_polar": false, "nearest_neighbours_Å": {"Tl–O": 2.33, "Rb–O": 2.79}, "neighbours": {"Rb": "3 O (2 at 2.79 and 1 at 2.85 Å) [RbO₃, with angles of 82 and 94°]", "Tl": "3 O (1 at 2.33 and 2 at 2.42 Å) [TlO₃ trigonal pyramid]", "O": "3 Tl (1 at 2.33 and 2 at 2.42 Å) and 3 Rb (2 at 2.79 and 1 at 2.85 Å) [OTl₃Rb₃ octahedron, angles 82 to 98°]"}, "shortest_distances_of_other_pairs_Å": {"Tl–Tl": 3.48, "Rb–Rb": 3.65, "Rb–Tl": 3.66}, "lowest_mixture_of_other_formulas": [{"formula": "Rb3TlO2", "space_group": "Pmmn", "share_of_atoms": 0.571, "formation_energy_eV_per_atom": -1.14, "structure_is_from": "Alexandria"}, {"formula": "RbTl5O3", "space_group": "P31m", "share_of_atoms": 0.429, "formation_energy_eV_per_atom": -0.83, "structure_is_from": "our own calculations"}], "energy_above_that_mixture_meV_per_atom": -104}, "structure": {"cell": {"a": 13.405, "b": 3.645, "c": 6.361, "beta": 106.72}, "sites": [["Rb", "4i", 0.1239, 0, 0.3442], ["Tl", "4i", 0.3579, 0, 0.1476], ["O", "4i", 0.2489, 0, 0.7896]], "relaxed_in": "r²SCAN+rVV10", "before_relaxation": {"source": "a calculated one from the Materials Project", "space_group": "C2/m", "cell": {"a": 13.583, "b": 3.692, "c": 6.428, "beta": 106.82}, "sites": [["Rb", "4i", 0.1253, 0, 0.3445], ["Tl", "4i", 0.3564, 0, 0.1468], ["O", "4i", 0.2492, 0, 0.7897]]}}, "notes_on_the_results": {"notes": ["Through its 3 O, Tl shares edges with 2 Tl, and corners with 2 Tl (Tl–O–Tl 98°). That count leaves out Rb.", "The strongest bonds, judged by their lengths, form a three-dimensional network only if contacts that aren't among the listed neighbours are counted too, of which the shortest is Rb–Tl at 3.88 Å.", "Learned potentials relaxed some other structures of this formula and put them higher, and DFT didn't calculate them. The nearest is in space group P6_3mc, and is estimated to lie about 115 meV per atom higher.", "No moments survive from a start with parallel spins.", "The band gap is indirect, from a point near k = (0, 0.33, 0) to a point near k = (0.74, 0, 0.38). The least direct gap lies at a point near k = (1.23, 0, −0.39). Here k is in the reciprocal axes of the conventional cell."], "on_the_method": {"known_error": "On compounds with a large volume per atom in our tests, it missed measured formation enthalpies by 0.06 eV per atom and volumes by 1.7% on average. Its competing phases and elements may have used any of our builds. Put on one zero, their energies agreed within 0.13 meV per atom in nine of ten, but about one magnetic run in fifty ended in another state."}}, "run_times": {"relaxation_and_ground_state": ["The learned potential PET-MAD, first guess at the structure, which DFT may not use (6 atoms): 10 s on 4 vCPUs (AMD EPYC).", "Our DFT code, r²SCAN+rVV10 single point, 3 runs (6 atoms): from 3 s (36 k-points) to 37 s (240 k-points) on 4 vCPUs, summing to 45 s.", "Our DFT code, r²SCAN+rVV10 relaxation (6 atoms, 72 k-points, 6 steps): 8 s on 4 vCPUs (Intel Xeon 6975P-C).", "Our DFT code, r²SCAN+rVV10 single point with band energies, 3 runs (6 atoms, 80 k-points): from 6 s (bands at 15 k-points) to 12 s (bands at 138 k-points) on 4 vCPUs, summing to 26 s.", "Our DFT code, r²SCAN+rVV10+SOC single point with band energies (6 atoms, 36 k-points, bands at 14 k-points): 10 s on 4 vCPUs (Intel Xeon 6975P-C).", "Together these used 6.6 vCPU-minutes."]}}